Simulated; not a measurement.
{"formula": "Hf2Zn", "space_group": "I4/mmm", "property": "phonon spectrum", "method": {"name": "harmonic phonons by finite displacements in r²SCAN", "program": "The DFT code for the forces and phonopy 4.13 for the interpolation, with our own scripts for the force constants and sums", "known_error": "In our tests on crystals that r²SCAN makes metals without moments, the entropy at 298 K was typically 2% from the measured one and at worst 13% too low (13 crystals), the highest optical frequency at Γ, without any longitudinal shift, typically 4% and at worst 14% (14), and the zone's boundary wasn't tested."}, "notes": ["The force constants are from frozen waves at 13 distinct wavevectors, on a superlattice that is at least 12 Å across.", "The electrons are smeared by 0.15 eV, which weakens any anomaly that comes from the Fermi surface.", "The sums over the modes are given whether or not the crystal survives to each temperature, and leave out anharmonicity, thermal expansion and the electrons' part.", "The k-points can move a metal's low modes far: in our tests a denser mesh raised one by half in one metal, and made a large imaginary one real in another.", "An instability that the Fermi surface causes between the calculated wavevectors could be missed, as could a weak one to a uniform strain.", "The Debye temperature is that of a Debye spectrum with the same mean frequency, and can lie far from the usual one, which rests on the sound waves.", "The dispersion's lines are in the reciprocal axes of the conventional cell, and run from Γ up to the wave that doubles the primitive cell. A point with * is interpolated, which is least sure for the lowest branches, and can make a real mode imaginary.", "Wavevectors q are in the reciprocal axes of the conventional cell.", "The values leave out spin–orbit coupling."], "values": {"has_imaginary_modes": false, "highest_frequency_cm-1": 181, "optical_frequencies_at_gamma_cm-1": [126, 126, 154, 154, 160, 164], "frequencies_at_zone_boundary_cm-1": {"q = (1/2, 0, 1/2)": [43, 82, 93, 97, 110, 140, 144, 163, 181], "q = (0, 0, 1)": [69, 69, 83, 101, 101, 111, 159, 159, 173], "q = (1/2, 1/2, 0)": [78, 100, 117, 121, 130, 137, 157, 162, 171]}, "dispersion_cm-1": {"(ζ, 0, 0)": {"ζ = 0": [0, 0, 0, 126, 126, 154, 154, 160, 164], "ζ = 1/4*": [43, 68, 92, 114, 116, 122, 150, 174, 178], "ζ = 1/2": [65, 74, 83, 93, 129, 130, 144, 167, 179], "ζ = 3/4*": [44, 58, 73, 103, 137, 140, 151, 161, 175], "ζ = 1": [69, 69, 83, 101, 101, 111, 159, 159, 173]}, "(ζ, ζ, 0)": {"ζ = 0": [0, 0, 0, 126, 126, 154, 154, 160, 164], "ζ = 1/8*": [41, 51, 66, 111, 134, 134, 157, 168, 173], "ζ = 1/4": [69, 72, 101, 110, 126, 141, 162, 164, 177], "ζ = 3/8*": [81, 90, 94, 125, 139, 143, 160, 162, 166], "ζ = 1/2": [78, 100, 117, 121, 130, 137, 157, 162, 171]}, "(0, 0, ζ)": {"ζ = 0": [0, 0, 0, 126, 126, 154, 154, 160, 164], "ζ = 1/4*": [22, 22, 27, 123, 123, 150, 155, 155, 171], "ζ = 1/2": [44, 44, 51, 115, 115, 137, 157, 157, 174], "ζ = 3/4*": [61, 61, 72, 106, 106, 121, 158, 158, 174], "ζ = 1": [69, 69, 83, 101, 101, 111, 159, 159, 173]}}, "density_of_states": {"bin_width_cm-1": 10, "percent_of_modes": [0, 0, 0, 1, 2, 3, 5, 6, 7, 8, 6, 7, 9, 11, 3, 9, 13, 9, 0]}, "mean_frequency_cm-1": 122, "mean_frequency_by_element_cm-1": {"Hf": 113, "Zn": 139}, "debye_temperature_of_the_mean_frequency_K": 233, "widest_gap_cm-1": 0, "zero_point_energy_meV_per_atom": 22.6, "vibrational_free_energy_meV_per_atom": {"50 K": 22, "100 K": 16, "200 K": -8, "298 K": -45, "600 K": -200, "1000 K": -466}, "vibrational_entropy_J_per_K_mol_atoms": {"50 K": 5.2, "100 K": 15.7, "200 K": 30.7, "298 K": 40.2, "600 K": 57.3, "1000 K": 70.0}, "isochoric_heat_capacity_J_per_K_mol_atoms": {"50 K": 10.5, "100 K": 19.2, "200 K": 23.3, "298 K": 24.2, "600 K": 24.7, "1000 K": 24.9}, "isochoric_specific_heat_at_298_K_J_per_g_K": 0.172, "mean_on_site_force_constant_N_per_m": {"Hf": 149, "Zn": 79}, "rms_displacement_along_one_axis_at_298_K_Å": {"Hf": 0.073, "Zn": 0.096}, "rms_displacement_along_one_axis_at_0_K_Å": {"Hf": 0.031, "Zn": 0.046}, "rms_displacement_by_axis_at_298_K_Å": {"Hf": {"c": 0.075, "perpendicular to c": 0.072}, "Zn": {"c": 0.089, "perpendicular to c": 0.099}}}, "structure": {"cell": {"a": 3.234, "c": 11.2}, "sites": [["Hf", "4e", 0, 0, 0.3416], ["Zn", "2a", 0, 0, 0]], "relaxed_in": "r²SCAN", "starting_structure": "a calculated one from the Materials Project"}, "ground_state": {"method": "r²SCAN", "program": "dft", "energy_above_hull_meV_per_atom": 0, "magnetic_order": "none"}, "notes_on_the_results": {"notes": ["The zone's boundary is listed only where a wave doubles the cell. The softest mode there has 61% of its kinetic energy on Hf and 39% on Zn. Zn moves furthest.", "The spectrum has no gap wider than 6 cm⁻¹."]}, "run_times": {"this_property": ["r²SCAN single point (3 atoms, 4,096 k-points): 21 s on 4 vCPUs (AMD EPYC).", "r²SCAN single point, 35 runs: from 37 s (3 atoms, 4,096 k-points) to 3.9 min (12 atoms, 1,024 k-points) on 16 vCPUs, summing to 65 min.", "phonopy, phonon spectrum and thermal properties from given force constants (3 atoms): 3 s on 4 vCPUs (AMD EPYC).", "phonopy, phonon density of states from given force constants (3 atoms): 3 s on 4 vCPUs (AMD EPYC).", "phonopy, phonon dispersion from given force constants (3 atoms): 2 s on 4 vCPUs (AMD EPYC).", "Together these used 17 vCPU-hours."]}}